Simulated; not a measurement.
{"material": "amorphous Zr₇₅Ba₂₅ oxide", "nominal_atomic_percent": {"Ba": 9.09, "O": 63.64, "Zr": 27.27}, "how_its_cells_were_made": "The learned potential PET-MAD-S 1.6 cooled 6 melts of about 99 atoms (starting temperature 3700 to 4500 K) at 82 to 98 K/ps, with its pressure corrected to DFT's, to 45% of their starting temperature, and then to 300 K in a few ps. VASP, in r²SCAN+rVV10 without spin, then relaxed each glass's atoms and volume at 0 K. Springs kept the hot anions from pairing. So fast a quench leaves more disorder than a real glass has, and the composition may really crystallise or unmix.", "cells": 6, "density": {"method": "The volume that VASP's r²SCAN+rVV10 gave after the learned potential's quench.", "known_error": "It was 4% from the measured density (root mean square) in 45 oxide glasses and dense films.", "g_per_cm3": 5.4}, "thermal_conductivity": {"method": "Calculated by the harmonic theory of Allen and Feldman, in r²SCAN+rVV10 without spin, by our plane-wave PAW DFT code. That relaxed each cell's atoms again at its volume, to 0.003 eV/Å, and found its force constants by perturbation theory, at 500 eV and Γ. They were interpolated to 4×4×4 wavevectors, with the long-ranged forces of the Born charges. A mode's diffusivity sums its couplings to the others by the heat flux, and we gave that sum's delta function a Gaussian's standard deviation of 1 meV, which is four spacings of the lower half of the modes. The modes have Bose–Einstein statistics, and the structure is frozen at every temperature. Anharmonicity, the long free paths of sound waves, any electrons' heat and a film's interfaces are left out.", "known_error": "It usually reads low, and it failed its check on films. For about 55 bulk oxide glasses at room temperature, it gave a median 0.8 of the measured value, and 0.65 to 1.1 for eight in ten. About a quarter of those were measured as diffusivities, which we multiplied by our own heat capacities. For 19 oxide and nitride films the median was 0.8 too, but that range was 0.5 to 1.6, and it predicted the changes between one laboratory's films no better than assuming none. In–Zn and In–Ga–Zn oxides read 0.45 to 0.75, and no oxide of Hf or Zr could be checked. Other temperatures are nearly unchecked, and the cold values can be much lower still, as Si₃N₄'s was at 100 K.", "numerical_tests": "In tests on three to fourteen oxide cells each, other k-points, a higher cutoff or HSE06 moved the value at 300 K by under 2%. Twice the atoms moved Al₂O₃'s by 2%, and SiO₂'s by −1 ± 8%. VASP's force constants, with our own sum, agreed within 3% in two cells.", "cautions": ["Some of these results are doubtful; see the notes after them."], "at_300_k_w_per_m_k": 0.766, "its_standard_error_over_the_cells": 0.02, "by_cell_at_300_k_w_per_m_k": {"1": 0.768, "2": 0.779, "3": 0.772, "4": 0.732, "5": 0.707, "6": 0.84}, "thermal_diffusivity_at_300_k_mm2_per_s": 0.344, "by_temperature_w_per_m_k": {"100 K": 0.392, "150 K": 0.54, "200 K": 0.645, "250 K": 0.717, "300 K": 0.766, "400 K": 0.826, "500 K": 0.858, "600 K": 0.878}, "notes_on_the_results": {"cautions": ["In cell 4, some interpolated modes away from Γ are imaginary, and are left out."]}}, "minimum_thermal_conductivity": {"method": "Cahill and Pohl's formula, for comparison, with the speeds of sound from Voigt's averages of VASP's r²SCAN+rVV10 elastic constants. For those a learned potential proposed how the ions follow a strain.", "known_error": "For about 75 oxides and nitrides, the value at 300 K was a median 1.0 times the measured one, and 0.7 to 1.6 for eight in ten. Such cells' Young's moduli average about a fifth under the measured ones, so the speeds are probably a tenth low.", "longitudinal_and_transverse_speeds_km_per_s": [4.89, 2.63], "at_300_k_w_per_m_k": 0.86, "at_high_temperature_w_per_m_k": 0.94}, "thermodynamics": {"method": "Our harmonic sums over the same r²SCAN+rVV10 modes of our DFT code, at constant volume.", "known_error": "They weren't checked against measurements. They leave out anharmonicity, expansion, the glass transition and the configurational entropy.", "heat_capacity_j_per_g_k": {"100 K": 0.181, "150 K": 0.267, "200 K": 0.333, "250 K": 0.379, "300 K": 0.413, "400 K": 0.454, "500 K": 0.476, "600 K": 0.49}, "vibrational_entropy_at_300_k_j_per_k_and_mole_of_atoms": 21.7, "zero_point_energy_mev_per_atom": 62.2}, "vibrations": {"method": "Our sums over the same harmonic r²SCAN+rVV10 modes and Allen–Feldman diffusivities of our DFT code, with the cells pooled. A participation ratio is 1 where all atoms share a mode's energy equally.", "known_error": "They weren't checked against measurements. In four cells of various glasses, VASP's wavenumbers agreed within about 5 cm⁻¹ (root mean square). So small a cell describes the lowest band poorly, and overstates a localised mode's participation ratio.", "columns": ["per cent of the modes", "their mean diffusivity in mm²/s", "per cent of the conductivity at 300 K", "their mean participation ratio at Γ", "per cent of the infrared intensity at Γ, by the Born charges of every cell"], "by_wavenumber_per_cm": {"0 to 50": [2.4, 0.747, 6.6, 0.12, 0.2], "50 to 100": [8.8, 0.451, 14.5, 0.18, 1.2], "100 to 150": [10.2, 0.398, 14.6, 0.31, 2.8], "150 to 200": [9.1, 0.359, 11.4, 0.37, 4.2], "200 to 250": [9.1, 0.325, 10.0, 0.41, 6.5], "250 to 300": [8.9, 0.313, 8.9, 0.4, 11.6], "300 to 350": [7.7, 0.307, 7.1, 0.41, 13.7], "350 to 400": [7.4, 0.308, 6.5, 0.36, 14.7], "400 to 450": [7.2, 0.295, 5.6, 0.35, 13.3], "450 to 500": [7.3, 0.279, 5.0, 0.33, 11.9], "500 to 550": [6.4, 0.276, 4.0, 0.31, 9.6], "550 to 600": [4.7, 0.244, 2.4, 0.27, 4.7], "600 to 650": [2.3, 0.199, 0.9, 0.25, 1.7], "650 to 700": [3.4, 0.259, 1.5, 0.24, 1.6], "700 to 750": [3.0, 0.178, 0.8, 0.18, 1.1], "750 to 800": [1.6, 0.102, 0.2, 0.1, 0.9], "800 to 850": [0.3, 0.12, 0.0, 0.04, 0.5]}}, "dielectric_response": {"method": "Perturbation theory in r²SCAN+rVV10 by our DFT code, on a shifted 2×2×2 mesh, with the ions' part from the harmonic modes at Γ. One soft mode can dominate that part in a cell, so these are medians over every cell.", "known_error": "These weren't themselves checked against measurements. In 356 oxide cells both constants were a median 2% above those of a method in VASP, whose static constant erred by about 25% against measured oxides. That one was 1.6 to 1.8 times too high for five of nine films with much La or Zr, and only 0.4 to 0.6 of the four highest measured constants, those of Nb₂O₅, SrTa₂O₆, LaLuO₃ and a bismuth borate.", "electronic_dielectric_constant": 4.19, "static_dielectric_constant": 21.9, "mean_born_charges_e": {"Ba": 2.83, "O": -2.52, "Zr": 4.94}}, "run_times": ["r²SCAN+rVV10 relaxation, perturbation theory with a field and Allen–Feldman sums in our DFT code, 6 runs (99 atoms): 552 to 780 s each on 16 vCPUs (AMD EPYC)."]}